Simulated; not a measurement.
{"formula": "Ca2MnN2", "space_group": "C2/m", "property": "relaxed structure and formation energy", "method": {"name": "r²SCAN", "program": "dft", "known_error": "On compounds other than oxides and halides in our tests, it missed measured formation enthalpies by 0.06 eV per atom and volumes by 1.6% on average. Its competing phases and elements may have used one too. Put on one zero, their energies agreed within 0.13 meV per atom in nine of ten, but about one magnetic run in fifty ended in another state."}, "notes": ["A learned potential took the relaxation's first steps, and DFT finished it. No distortion of lower symmetry was looked for, except any that an order of spins or orbitals brings, so the crystal may be unstable against one.", "The hull is built from a list of measured and predicted phases of these elements, in the same method. Most of those were relaxed by a learned potential and then loosely by DFT, which in a few left the potential's cell as it was.", "In our tests the cohesive energies of 22 transition metals missed by 0.4 eV per atom on average, and a compound carries its elements' errors in proportion.", "A label such as Ca1 counts that element's sites, in the structure's order.", "The formation energy is relative to fcc Ca, antiferromagnetic δ-Mn (lower in r²SCAN than its usual form) and N₂ molecules.", "The relaxed crystal is itself among the listed phases, one from the Materials Project.", "Its gap is called direct or indirect in the zone of the magnetic cell, which is twice as large as the crystal's primitive cell and folds its bands.", "r²SCAN can choose the wrong magnetic order, or give one to a crystal that really has none."], "caution": "Some of these results are doubtful; see the notes after them.", "values": {"formation_energy_eV_per_atom": -0.949, "energy_above_hull_meV_per_atom": 25, "cohesive_energy_eV_per_atom": 4.34, "band_gap_eV": 0.47, "gap_is_direct": false, "least_direct_gap_eV": 0.49, "density_g_per_cm3": 3.48, "volume_Å3_per_atom": 15.58, "magnetic_order": "antiferromagnetic", "kind_of_order_is_decided_in_this_method": true, "net_moment_μB_per_formula_unit": 0.0, "dimensions_of_bonding": 3, "is_polar": false, "nearest_neighbours_Å": {"Mn–N": 1.81, "Ca–N": 2.33}, "neighbours": {"Ca1": "4 N (1 at 2.33, 2 at 2.51 and 1 at 2.53 Å) [CaN₄, with angles of 91, 97, 98 and 166°]", "Ca2": "5 N at 2.47 to 2.61 Å [CaN₅ square pyramid]", "Mn": "3 N (1 at 1.81, 1 at 1.85 and 1 at 1.92 Å) and 1 Mn at 2.50 Å [MnN₃, flat, with angles of 97, 117 and 146°]", "N1": "1 Mn at 1.81 Å and 5 Ca at 2.33 to 2.61 Å", "N2": "2 Mn at 1.85 and 1.92 Å (83° apart) and 4 Ca (1 at 2.47, 2 at 2.51 and 1 at 2.58 Å)"}, "shortest_distances_of_other_pairs_Å": {"Ca–Mn": 2.97, "Ca–Ca": 3.21}, "lowest_mixture_of_other_formulas": [{"formula": "Ca3MnN3", "space_group": "Cmcm", "share_of_atoms": 0.933, "formation_energy_eV_per_atom": -1.044, "structure_is_from": "the Materials Project"}, {"formula": "Mn", "share_of_atoms": 0.067}], "energy_above_that_mixture_meV_per_atom": 25}, "structure": {"cell": {"a": 10.866, "b": 4.992, "c": 6.555, "beta": 118.79}, "sites": [["Ca", "4i", 0.0263, 0, 0.2628], ["Ca", "4i", 0.3229, 0, 0.8875], ["Mn", "4i", 0.3697, 0, 0.3725], ["N", "4i", 0.1918, 0, 0.1323], ["N", "4i", 0.4871, 0, 0.7049]], "relaxed_in": "r²SCAN", "before_relaxation": {"source": "a calculated one from the Materials Project", "space_group": "C2/m", "cell": {"a": 10.926, "b": 4.998, "c": 6.648, "beta": 120.67}, "sites": [["Ca", "4i", 0.0336, 0, 0.2726], ["Ca", "4i", 0.319, 0, 0.8879], ["Mn", "4i", 0.3712, 0, 0.3702], ["N", "4i", 0.1908, 0, 0.1274], ["N", "4i", 0.4858, 0, 0.6965]]}}, "notes_on_the_results": {"notes": ["Through its 4 N, Ca1 shares edges with 5 Ca, and corners with 4 Ca (Ca–N–Ca 84 to 166°) and 6 Mn. Through its 5 N, Ca2 shares edges with 7 Ca and 1 Mn, and corners with 4 Ca (Ca–N–Ca 84 to 173°) and 5 Mn. Through its 3 N, Mn shares edges with 1 Ca and 1 Mn, and corners with 11 Ca.", "Learned potentials relaxed some other structures of this formula and put them higher, and DFT didn't calculate them. The nearest is in space group I4/mmm, and is estimated to lie about 85 meV per atom higher.", "Without a U, the gap in r²SCAN of a compound with moments on an open d shell can be several times too narrow."]}, "run_times": {"relaxation_and_ground_state": ["The learned potential PET-OMat, first guess at the structure, which DFT may not use (10 atoms): 9 s on 4 vCPUs (AMD EPYC).", "r²SCAN single point, 4 runs: from 8 s (10 atoms, 72 k-points, spin-polarised) to 56 s (20 atoms, 128 k-points, spin-polarised) on 4 vCPUs, summing to 2.1 min.", "r²SCAN single point, 19 runs (spin-polarised): from 8 s (10 atoms, 288 k-points, light settings) to 30 s (20 atoms, 128 k-points, light settings) on 16 vCPUs (AMD EPYC), summing to 5.5 min.", "r²SCAN single point (20 atoms, 128 k-points, spin-polarised): 3 s on one H100 GPU.", "r²SCAN relaxation, 3 runs: from 26 s (10 atoms, 240 k-points, 7 steps) to 67 s (20 atoms, 60 k-points, spin-polarised, 6 steps) on 4 vCPUs, summing to 2.1 min.", "r²SCAN relaxation, 2 runs (spin-polarised, 6 steps): 14 s (10 atoms, 120 k-points) and 48 s (20 atoms, 75 k-points) on 16 vCPUs (AMD EPYC).", "r²SCAN single point with band energies, 3 runs (20 atoms, 128 k-points, spin-polarised): from 24 s (bands at 79 k-points) to 32 s (bands at 84 k-points) on 16 vCPUs (AMD EPYC), summing to 84 s.", "r²SCAN single point with band energies (20 atoms, 128 k-points, bands at 45 k-points, spin-polarised): 4 s on one H100 GPU.", "r²SCAN single point with band energies, 2 runs (20 atoms, 128 k-points, spin-polarised): 65 s (bands at 80 k-points) and 93 s (bands at 81 k-points) on 4 vCPUs.", "Together these used 2.6 vCPU-hours and 7 s of an H100."]}}